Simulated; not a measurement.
{"film": "MoSi2", "face": "tetragonal MoSi₂(110)", "precursor": "Mo((CH3)3CN)2(N(CH3)2)2", "co_reactants": ["SiH3N(CH3)2"], "about": "A calculated cycle of thermal atomic layer deposition (ALD), in growth on one face of the film itself, so it says nothing of nucleation on another material. Its values are calculated, and use a measurement only where they say so. The precursor and the process may never have been tried, and volatility wasn't calculated. * marks an adsorbed species, (g) a gas and (s) a solid. Formulas show which atoms are joined, and no multiple bonds.", "caveat": "In rev-vdW-DF2's tests of this slab with Cl, CO and an adatom, a finer k-mesh than the energies' moved an energy of adsorption by up to 0.005 eV (0.2%), a wider cell (where the site was the same) by 0.007 eV (0.3%), and more held layers by 0.04 eV (2.1%), where the percentages are of those energies' mean size. The film is taken to be this form of the crystal, though it may grow in another, or be amorphous.", "series": ["Thermal ALD on tetragonal MoSi₂(110) with SiH3N(CH3)2, in which the metal's precursor changes", "Thermal ALD on tetragonal MoSi₂(110) from Mo((CH3)3CN)2(N(CH3)2)2, in which the co-reactant changes", "Thermal ALD from Mo((CH3)3CN)2(N(CH3)2)2 and SiH3N(CH3)2, in which the film or its face changes"], "conditions": "Mo((CH3)3CN)2(N(CH3)2)2 at 10 Pa for 2 s, then SiH3N(CH3)2 at 100 Pa for 10 s, each followed by 5 s in vacuum.", "method": {"slab": "The slab was cut from the crystal at rev-vdW-DF2's lattice (a = 3.215, c = 7.867 Å), and is 6.8 Å thick, with its lowest 50% of atoms held and Mo and Si outermost. In rev-vdW-DF2 its surface energy is 8% above that of the lowest face that was tried, (112), at chemical potentials midway between those of the film's equilibria with its two neighbouring solids.", "dft": "Plane-wave PAW DFT in our DFT code. Each adsorbed fragment and each step was calculated alone on a slab about 11 to 14 Å wide. Learned potentials proposed poses and paths, and rev-vdW-DF2 gave the structures and the adsorbates' harmonic vibrations. r²SCAN+rVV10, optB88-vdW and RPBE are single points on those. optB88-vdW is close kin to rev-vdW-DF2, so their agreement shows little. RPBE has no dispersion, and can leave a molecule unbound on those structures, which acts as a false barrier to its landing, so its kinetics means little for bulky precursors.", "network": "The steps were listed by rule: the loss of each ligand, the scissions of small fragments, chosen transfers of H and of ligands, and the ways to volatile products. A step outside that list may be faster. A metal complex or silane that any of our cycles doses is taken only in the pose in which it lands, even where a step makes it on the face. Some have a form that is lower by 0.2 to about 2 eV, so such a step can be far too slow. A larger ligand breaks down only by the one or two routes that a rough search with the learned potential PET-MAD found easiest, and takes H in one order. That choice matters: for one Ru precursor, adding other cycles' carbon fragments cut the growth 7 to 600 times, and the precursor's own deposition thousands of times.", "rates": "Harmonic transition-state theory, on the adsorbates' own modes less a saddle's lowest, with those under 50 cm⁻¹ raised to that, and ideal gases with their full entropy. There's no tunnelling, and equivalent paths count once. Diffusion and a molecule's landing in its adsorbed state are assumed to have no barrier. An atom joins or leaves a solid, with no barrier, as a bare adatom. On a flat face a lone one usually lies well above the solid, so the last ligand may leave more easily at a real step or island. A metal atom can also do so with one of the face's O, as at a kink, and in a further run with one halogen. Either can give etching, which may or may not be real. Where DFT's layers of a compound film's own elements, or of Al or Zn, gather into islands, atoms also pass straight between those and the solids, which can speed etching as well as growth, though a step's values are a lone adatom's. Other atoms first have to leave theirs.", "simulation": "Our own mean-field rate equations, with 15 sites a nm² and nothing fitted to measurements, ran from the clean face for up to 100 cycles. Residues can go on building up for thousands, so even a growth that isn't marked as still changing may later fall, or stop. By-products never return, one with a metal, Si or B but no C or H leaves no faster than its vapour pressure in that functional allows (where it isn't also a reactant, and the calculated solids and 100 Pa of O2 can make it up; RPBE's is often many powers of ten above the others', and can give false etching), and the face keeps its structure. In a cycle, residues stay on top and block the face, and a solid that their chemical potentials favour is only noted. The precursor was also run by itself, on the steps that all its cycles on this face share, and once more with its metal's carbides, nitrides, oxides and phosphides free to grow and one atomic layer of the film within reach. Any carbon of its own can also become graphite, with no barrier, in a third such run, and in no other. In those three its own O, and its N except on a nitride, are crowded as its other fragments are. No other solid has a surface of its own, so the model can miss the growth of an oxide that ends a real window. The cycles ended sooner only where they repeated exactly, or were very slow to integrate. Any others are marked as still changing if their deposit varied by over 5% plus 0.005 atoms a nm² in the last 30, unless they swing. A swing's mean can depend on the time steps. The metal and each calculated compound of the film's two elements can grow, with no barrier to nucleation or to mixing, though a bare metal atom reaches a compound only through its pure solid, and one atomic layer of the earlier film can react in each cycle, or in the whole of a reactant's run by itself. Many windows rest on that depth. Si or B that nothing takes up stays adsorbed, so its dose limits itself by assumption. Bare foreign adatoms that are under 1e-20 a site name no solid, unless the face also holds islands of them, or bare carbon chains.", "crowding": "A fragment's binding weakens as in DFT's layers of it, or of one with the same two or more atoms other than H, and steeply beyond the densest, which a small cell can make too sharp for a large ligand. Any other, and NH3, is raised by the layer's spreading pressure times its van der Waals footprint, and if it's volatile by at most its binding. Any attraction in DFT's layers is left out, unless single atoms gather into islands. A gas with a calculated vapour pressure counts as volatile above 1e-4 Pa, a sharp switch that can itself start or stop the growth. Only this cycle's own layers lend their curves, so another cycle on this face may crowd the same fragment differently. A molecule that may lie on top of the layer takes almost no room, so one that evaporates slowly can pile up past a layer. A metal complex's saddle is raised as its reactants are, and any other by the mean of its two sides. There are no hydrogen bonds between unlike species, so NH3 and H2O are hindered too much. In 5678 of our rev-vdW-DF2 calculations of a fragment or a saddle in a layer of another, made after this rule was chosen, the mean rise was 0.52 eV, and 0.80 eV by this rule, whose mean error was 0.50 eV (77% of the rises' mean size). 40% of those layers were of O, CO, Cl or F, and 75% on pure metals. A full layer can jam, since a step's products need their whole size in it, which can give a false lack of growth. Growth can be very sensitive to those sizes: making one residue 7% smaller cut one cycle's a hundredfold, and giving fragments that differ only in H their own sizes, in place of one, moved some onsets by over 200 K, in several functionals alike. The model also assumes that H crowds only H, that bare metal atoms crowd only each other, that a co-reactant's own O, N, halogen, Si, B, Al or Zn species crowd only each other (but for O beside a halide or oxide precursor), and that all the rest crowd each other. In DFT's layers those groups do crowd each other. The assumption stands in for a real layer's defects and for reactions on top of it, so the groups' amounts can add up to more than a real face holds. One further run has a single group. Where a layer was calculated in two cells, and its lone fragment binds more strongly in the wider one than in the narrower, that gain is left out, as is any smaller repulsion."}, "checks_against_measurements": ["This model missed our pass mark against published processes (70% of each outcome right, and temperatures within 50 K, better than guessing their median and 75% in order). So did an earlier version, whose cases guided its changes. It ran at its own doses, on flat faces, and is fitted to no case, but wasn't built blind to any. Growth counted, self-limited or not, at any temperature that the paper tried, unless one foreign solid stayed favoured. The figures are rev-vdW-DF2's. Its new cases are too few for a pass. Of 6 processes that grew the metal, it grew it in 3, but all of those are just old cases with one more dose. In 6 that grew an oxide or a nitride, it grew no metal, but nothing else either. For 7 precursors, its temperatures of decomposition were a mean 219 K from the published ones (42% of the absolute temperature; +162 K with its sign), or 120 K (23%; +40 K) if their carbon can become graphite, against 85 K for guessing their median. Many of the published ones are only upper bounds, and one is disputed. On the old cases, which are no test of the changes, it grew the metal in 19 of the 24 that did (RPBE in 4, and rev-vdW-DF2 in 2 if every adsorbate crowds every other), and wrongly in 3 of the 11 that didn't. It was off by 78 K (16%; +58 K) in 18 lowest reported temperatures of growth, against 47 K for guessing, and by 267 K (50%; +255 K) in 8 of decomposition, or 126 K (24%; +37 K) with graphite, against 86 K. Temperatures outside 50 to 650 °C count as those ends, and without graphite 9 of the 15 precursors didn't decompose below 650 °C. Most of the processes that grew the metal burn the ligands of Ru, Rh or Ir, and none confirms the model's growth from a chloride, or of a silicide or an aluminide.", "The model also missed our pass mark on published processes for Co, Cu, Ni, Pt, W and four nitrides, with no silicide or aluminide among them. They were listed beforehand, but the model was then changed after runs on closely related cycles, and a few weren't calculated. In rev-vdW-DF2 it grew the metal in 13 of 15 that did (7 if every adsorbate crowds every other, and 4 in RPBE), though two of those were only a Cu precursor's own decomposition. The count stayed at 13 until more of nitrogen's steps were added, which made it 14, but that came after these results had been seen, so the gain is no test. It grew the metal in just 2 of 12 more that had been set aside as poorer tests. It grew a conducting nitride in 2 of 10 that did, and only from 450 °C. Of 28 that gave an oxide, another nitride or nothing, it wrongly grew the conductor in 11 (4 with that crowding), and nothing in 14. With O₂ or O₃ as the only co-reactant, all 12 processes of Co, Cu, Ni and W really gave oxides, but it gave the metal in 7. It was off by a mean 122 K (23% of the absolute temperature; +89 K with its sign) in 11 lowest reported temperatures of growth, most of all on the nitrides, against 79 K for guessing their median. In 11 temperatures of decomposition, many only bounds and none on Cu or Ni, it was off by 264 K (51%; +264 K), or 135 K (26%; +84 K) with graphite, against 66 K. Those figures count as 650 °C the 2 that didn't grow below that, and the 7 that didn't decompose (1 with graphite).", "Against the tabulated enthalpies of 26 whole reactions of 12 precursors (halides, carbonyls and RuO₄), for each molecule of precursor, the mean absolute error was 1.57 eV (47% of the mean size) in rev-vdW-DF2, 1.59 (47%) in r²SCAN+rVV10, 1.94 (57%) in optB88-vdW and 1.76 (52%) in RPBE. Every one was too far uphill in every method, so the methods' spread doesn't show this error. VASP repeated three of them in all but RPBE, and was a further 0.05 to 0.36 eV uphill (2% to 13% of the error). In rev-vdW-DF2, 93 differences between them of over 0.3 eV (5.1 on average) were 15% off, and 95% had the right sign. So rev-vdW-DF2 missed our pass mark (0.5 eV and 15%). For 3 that burn two precursors' ligands, the mean absolute error was 5.53 eV (8.9% of the mean size) in rev-vdW-DF2, 4.46 (7.1%) in r²SCAN+rVV10, 5.67 (9.1%) in optB88-vdW and 4.88 (7.8%) in RPBE. So rev-vdW-DF2 missed our pass mark (the same).", "Against 15 barriers of small molecules on Ru, Rh, Ir and NiAl, derived from measurements (three are those of functionals that match molecular beams, one of them RPBE), the mean absolute error was 0.41 eV (46% of the mean size) in rev-vdW-DF2, 0.50 (55%) in r²SCAN+rVV10, 0.35 (39%) in optB88-vdW and 0.16 (18%) in RPBE. On average rev-vdW-DF2 put the 7 from the gas 0.56 eV (77%) too low, the 5 splittings on the surface 0.29 eV (31%) too low and the 3 recombinations 0.28 eV (22%) too high. In rev-vdW-DF2, 29 differences between them of over 0.2 eV (0.87 on average) were 58% off, and 86% had the right sign. So rev-vdW-DF2 missed our pass mark (0.2 eV and 25%, with differences under 50% off and 85% right in sign). RPBE met it. Trends between faces are barely tested. No measured case had a halogen, a precursor or a large ligand, or was on Mo or a silicide.", "Against 9 binding energies of H, O and small molecules on Ru, Rh and Ir, derived from measurements, the mean absolute error was 0.33 eV (29% of the mean size) in rev-vdW-DF2, 0.49 (43%) in r²SCAN+rVV10, 0.33 (29%) in optB88-vdW and 0.29 (25%) in RPBE. In rev-vdW-DF2, all of them were too strong. RPBE's error is mostly that of NH₃ and two alkanes, which it binds too weakly or not at all. In rev-vdW-DF2, 7 differences between them of over 0.2 eV (0.61 on average) were 25% off, and 100% had the right sign. So rev-vdW-DF2 missed our pass mark (0.2 eV and 25%, with differences under 50% off and 85% right in sign). Trends between faces are barely tested. No measured case had a halogen, a precursor or a large ligand, or was on Mo or a compound."], "this_network": {"fragments": 76, "steps": {"with a saddle": 115, "with no saddle on their lowest proposed path": 1, "with an estimated top": 2}, "layers": 17}, "how_steps_are_given": "Each functional's list is the reaction energy and the barrier (electronic, in eV), and log10 of the rate constant per second at 200, 300 and 400 °C. All are for the bare face, and count from reactants that lie apart, so crowding changes them. A rate is the constant times each reactant's coverage, and a landing's is for one site at its dose's pressure. The bonds and the prefactor are rev-vdW-DF2's, and the prefactor goes with the electronic barrier at 300 °C. The lists of fastest steps rank only scissions, chosen transfers and desorption, and not additions or most other reverse steps, which may be faster.", "cycle": {"simulation": "rev-vdW-DF2's at 400 °C", "outcome": "no growth of MoSi2, with solid C favoured", "route": "A closed route for one unit of film, which doesn't run at any useful rate. It's pieced together from the commonest steps in any of that simulation's cycles, with a preference for taking up a co-reactant and for ordinary by-products.", "net": {"reaction": "Mo((CH3)3CN)2(N(CH3)2)2(g) + 2 SiH3N(CH3)2(g) → MoSi2(s) + 2 CH3C(CH2)CH3(g) + 4 CH3NCH2(g) + 6 H2(g) + N2(g)", "electronic energy, and free energy at 200, 300 and 400 °C with each gas at 1 bar, in eV": {"rev-vdW-DF2": [5.13, -2.56, -3.9, -5.26], "r²SCAN+rVV10": [5.8, -1.88, -3.23, -4.58], "optB88-vdW": [5.62, -2.06, -3.41, -4.76], "RPBE": [3.59, -4.09, -5.44, -6.8]}, "agreement": "The functionals agree on the sign at 300 °C, where they differ by up to 2.21 eV, or 55% of its mean size.", "by_other_methods": {"about": "Enthalpy at 298 K, partly from measurement. The gases and the solid's free atoms are in each method, in Gaussians, with rev-vdW-DF2's vibrations. The atoms condense by their elements' measured enthalpies of sublimation (CRC Handbook, 2000), and a compound forms from its elements in rev-vdW-DF2. It has no spin–orbit coupling, whose lowering of a heavy atom would put deposition further downhill. No rate or simulation uses it. Against the tabulated enthalpies of 12 reductions of gaseous halides and oxides by H₂, the mean absolute error was 0.46 eV (20% of the mean size) in ωB97M-V, 0.55 (23%) in ωB97M(2) and 0.35 (15%) in CCSD(T). So ωB97M-V missed our pass mark (0.5 eV and 15%). On the 26 reactions by which the slabs' methods were checked, the mean absolute error was 0.72 eV (21% of the mean size) in ωB97M-V, 0.85 (25%) in ωB97M(2) and 0.32 (9.4%) in CCSD(T). On the 3 that burn ligands, the mean absolute error was 1.68 eV (2.7% of the mean size) in ωB97M-V, 1.68 (2.7%) in ωB97M(2) and 0.32 (2.1%) in CCSD(T) (on the 1 that gave a value). No scored case had Rh or Ir.", "enthalpy_at_25_°C_eV": {"ωB97M-V": 2.8, "ωB97M(2)": 3.64}}}, "doses": [{"dose": "Mo((CH3)3CN)2(N(CH3)2)2", "sum": "Mo((CH3)3CN)2(N(CH3)2)2(g) + 2 Si* → MoSi2(s) + 2 CH3C(CH2)CH3(g) + 2 CH3NCH2(g) + 2 H2(g) + N2(g)", "steps": [{"step": "Mo((CH3)3CN)2(N(CH3)2)2(g) → Mo((CH3)3CN)2(N(CH3)2)2*", "rev-vdW-DF2": [-3.18, 0.0, 3.7, 3.6, 3.6], "r²SCAN+rVV10": [-3.31, 0.0, 3.7, 3.6, 3.6], "optB88-vdW": [-3.28, 0.0, 3.7, 3.6, 3.6], "RPBE": [0.59, 0.59, -14.2, -13.0, -12.1]}, {"step": "Mo((CH3)3CN)2(N(CH3)2)2* → Mo((CH3)3CN)2(CH3NCH2)(N(CH3)2)* + H*", "rev-vdW-DF2": [0.08, 0.38, 9.9, 10.5, 10.9], "r²SCAN+rVV10": [0.14, 0.42, 9.5, 10.1, 10.6], "optB88-vdW": [0.15, 0.38, 10.0, 10.5, 10.9], "RPBE": [0.18, 0.38, 9.9, 10.5, 10.9], "bonds_at_the_saddle": "C–H 1.83 Å", "log10_prefactor": 13.8}, {"step": "Mo((CH3)3CN)2(CH3NCH2)(N(CH3)2)* → Mo((CH3)3CN)2(N(CH3)2)* + CH3NCH2*", "rev-vdW-DF2": [-1.46, 0.41, 8.7, 9.5, 10.0], "r²SCAN+rVV10": [-1.67, 0.39, 9.0, 9.7, 10.2], "optB88-vdW": [-1.41, 0.37, 9.2, 9.9, 10.4], "RPBE": [-1.66, 0.12, 11.9, 12.1, 12.3], "bonds_at_the_saddle": "Mo–N 3.35 Å", "log10_prefactor": 13.1}, {"step": "Mo((CH3)3CN)2(N(CH3)2)* → Mo((CH3)3CN)2* + N(CH3)2*", "rev-vdW-DF2": [-0.13, 0.42, 9.3, 10.0, 10.6], "r²SCAN+rVV10": [-0.07, 0.54, 8.0, 8.9, 9.6], "optB88-vdW": [-0.1, 0.42, 9.3, 10.0, 10.5], "RPBE": [-0.31, 0.58, 7.6, 8.6, 9.3], "bonds_at_the_saddle": "Mo–N 2.97 Å", "log10_prefactor": 13.7}, {"step": "Mo((CH3)3CN)2* → Mo((CH3)3CN)* + (CH3)3CN*", "rev-vdW-DF2": [0.47, 1.35, -1.0, 1.4, 3.1], "r²SCAN+rVV10": [0.37, 1.41, -1.6, 0.9, 2.7], "optB88-vdW": [0.52, 1.39, -1.4, 1.1, 2.9], "RPBE": [0.62, 1.62, -3.9, -0.9, 1.1], "bonds_at_the_saddle": "Mo–N 2.89 Å", "log10_prefactor": 13.3}, {"step": "Mo((CH3)3CN)* → Mo* + (CH3)3CN*", "rev-vdW-DF2": [-0.18, 0.34, 8.3, 8.9, 9.3], "r²SCAN+rVV10": [-0.2, 0.35, 8.1, 8.8, 9.3], "optB88-vdW": [-0.21, 0.31, 8.6, 9.1, 9.6], "RPBE": [0.03, 0.59, 5.6, 6.7, 7.4], "bonds_at_the_saddle": "Mo–C 3.13 Å", "log10_prefactor": 11.9}, {"step": "(CH3)3CN* → CH3C(CH2)(CH3)N* + H*", "times": "2", "rev-vdW-DF2": [0.5, 1.11, 1.9, 3.7, 5.0], "r²SCAN+rVV10": [0.62, 1.22, 0.7, 2.7, 4.1], "optB88-vdW": [0.52, 1.21, 0.8, 2.8, 4.2], "RPBE": [0.68, 1.27, 0.1, 2.3, 3.7], "bonds_at_the_saddle": "C–H 1.68 Å", "log10_prefactor": 13.4}, {"step": "CH3C(CH2)(CH3)N* → CH3C(CH2)CH3* + N*", "times": "2", "rev-vdW-DF2": [-0.34, 0.54, 7.8, 8.8, 9.5], "r²SCAN+rVV10": [0.49, 8.3, 9.2, 9.9], "optB88-vdW": [-0.31, 0.5, 8.3, 9.2, 9.8], "RPBE": [-0.14, 0.57, 7.6, 8.6, 9.3], "bonds_at_the_saddle": "C–N 2.06 Å", "log10_prefactor": 13.6}, {"step": "CH3C(CH2)CH3* → CH3C(CH2)CH3(g)", "times": "2", "rev-vdW-DF2": [1.16, 1.16, 6.4, 8.5, 10.0], "r²SCAN+rVV10": [1.3, 1.3, 4.9, 7.3, 9.0], "optB88-vdW": [1.09, 1.09, 7.2, 9.2, 10.5], "RPBE": [-0.16, 0.0, 13.0, 13.1, 13.1], "log10_prefactor": 18.7}, {"step": "N(CH3)2* → CH3NCH2* + H*", "rev-vdW-DF2": [-0.34, 0.93, 3.3, 4.8, 5.9], "r²SCAN+rVV10": [-0.47, 0.98, 2.8, 4.4, 5.5], "optB88-vdW": [-0.27, 0.94, 3.2, 4.8, 5.8], "RPBE": [0.01, 1.0, 2.5, 4.1, 5.3], "bonds_at_the_saddle": "C–H 1.66 Å", "log10_prefactor": 13.0}, {"step": "CH3NCH2* → CH3NCH2(g)", "times": "2", "rev-vdW-DF2": [2.15, 2.15, -4.0, -0.1, 2.6], "r²SCAN+rVV10": [2.36, 2.36, -6.2, -2.0, 1.0], "optB88-vdW": [2.09, 2.09, -3.3, 0.4, 3.0], "RPBE": [1.02, 1.02, 8.0, 9.8, 11.0], "log10_prefactor": 18.8}, {"step": "2 H* → H2*", "times": "2", "rev-vdW-DF2": [-0.14, 0.15, 11.0, 11.3, 11.5], "r²SCAN+rVV10": [-0.21, 0.1, 11.5, 11.7, 11.8], "optB88-vdW": [-0.1, 0.22, 10.3, 10.7, 11.0], "RPBE": [-0.2, 0.11, 11.4, 11.6, 11.8], "bonds_at_the_saddle": "H–H 1.38 Å", "log10_prefactor": 12.6}, {"step": "H2* → H2(g)", "times": "2", "rev-vdW-DF2": [0.61, 0.61, 8.6, 9.6, 10.3], "r²SCAN+rVV10": [0.69, 0.69, 7.7, 8.9, 9.7], "optB88-vdW": [0.55, 0.55, 9.3, 10.1, 10.7], "RPBE": [0.38, 0.38, 11.1, 11.6, 12.0], "log10_prefactor": 15.0}, {"step": "2 N* → N2*", "rev-vdW-DF2": [1.72, 2.87, -17.5, -12.2, -8.4], "r²SCAN+rVV10": [2.17, 3.35, -22.7, -16.4, -12.1], "optB88-vdW": [1.77, 2.92, -18.1, -12.6, -8.8], "RPBE": [1.21, 2.75, -16.2, -11.1, -7.5], "bonds_at_the_saddle": "N–N 1.88 Å", "log10_prefactor": 13.1}, {"step": "N2* → N2(g)", "rev-vdW-DF2": [1.01, 1.01, 5.2, 6.9, 8.1], "r²SCAN+rVV10": [1.01, 1.01, 5.2, 6.9, 8.1], "optB88-vdW": [1.0, 1.0, 5.3, 7.0, 8.2], "RPBE": [0.56, 0.56, 9.9, 10.8, 11.4], "log10_prefactor": 15.8}, {"step": "Mo* → Mo(s)", "reaction_energy_eV": {"rev-vdW-DF2": -1.89, "r²SCAN+rVV10": -2.04, "optB88-vdW": -1.8, "RPBE": -1.8}}, {"step": "5/3 Mo(s) + Si* → 1/3 Mo5Si3(s)", "times": "3/5", "reaction_energy_eV": {"rev-vdW-DF2": -0.68, "r²SCAN+rVV10": -0.79, "optB88-vdW": -0.56, "RPBE": -0.77}}, {"step": "1/7 Mo5Si3(s) + Si* → 5/7 MoSi2(s)", "times": "7/5", "reaction_energy_eV": {"rev-vdW-DF2": -0.23, "r²SCAN+rVV10": -0.28, "optB88-vdW": -0.11, "RPBE": -0.3}}]}, {"dose": "SiH3N(CH3)2", "sum": "2 SiH3N(CH3)2(g) → 2 CH3NCH2(g) + 4 H2(g) + 2 Si*", "steps": [{"step": "SiH3N(CH3)2(g) → SiH3N(CH3)2*", "times": "2", "rev-vdW-DF2": [-1.8, 0.0, 5.0, 4.9, 4.9], "r²SCAN+rVV10": [-1.9, 0.0, 5.0, 4.9, 4.9], "optB88-vdW": [-1.71, 0.0, 5.0, 4.9, 4.9], "RPBE": [-0.54, 0.0, 5.0, 4.3, 3.7]}, {"step": "SiH3N(CH3)2* → SiH2N(CH3)2* + H*", "times": "2", "rev-vdW-DF2": [-0.05, 0.21, 9.8, 10.2, 10.4], "r²SCAN+rVV10": [0.03, 0.25, 9.4, 9.8, 10.2], "optB88-vdW": [-0.1, 0.22, 9.7, 10.1, 10.3], "RPBE": [-0.03, 0.26, 9.3, 9.8, 10.1], "bonds_at_the_saddle": "Si–H 1.92 Å", "log10_prefactor": 12.0}, {"step": "SiH2N(CH3)2* → SiHN(CH3)2* + H*", "times": "2", "rev-vdW-DF2": [-0.02, 0.35, 11.1, 11.6, 12.0], "r²SCAN+rVV10": [-0.08, 0.33, 11.3, 11.8, 12.2], "optB88-vdW": [0.04, 0.47, 9.9, 10.6, 11.2], "RPBE": [0.02, 0.22, 12.5, 12.8, 13.0], "bonds_at_the_saddle": "Si–H 2.43 Å", "log10_prefactor": 14.7}, {"step": "SiHN(CH3)2* → SiN(CH3)2* + H*", "times": "2", "rev-vdW-DF2": [0.06, 0.12, 13.0, 13.1, 13.1], "r²SCAN+rVV10": [0.18, 0.18, 12.0, 12.3, 12.6], "optB88-vdW": [0.07, 0.15, 13.0, 13.1, 13.1], "RPBE": [0.16, 0.16, 12.2, 12.5, 12.8], "bonds_at_the_saddle": "Si–H 2.45 Å", "log10_prefactor": 14.1}, {"step": "SiN(CH3)2* → N(CH3)2* + Si*", "times": "2", "rev-vdW-DF2": [0.02, 0.6, 7.3, 8.4, 9.1], "r²SCAN+rVV10": [0.07, 0.71, 6.1, 7.4, 8.3], "optB88-vdW": [0.01, 0.59, 7.3, 8.4, 9.1], "RPBE": [-0.07, 0.61, 7.2, 8.2, 9.0], "bonds_at_the_saddle": "N–Si 2.75 Å", "log10_prefactor": 13.6}, {"step": "N(CH3)2* → CH3NCH2* + H*", "times": "2", "values": "as above"}, {"step": "CH3NCH2* → CH3NCH2(g)", "times": "2", "values": "as above"}, {"step": "2 H* → H2*", "times": "4", "values": "as above"}, {"step": "H2* → H2(g)", "times": "4", "values": "as above"}]}]}, "competing_reactions": {"fastest_steps_of_each_reactant_and_ligand": {"Mo((CH3)3CN)2(N(CH3)2)2*": [{"step": "Mo((CH3)3CN)2(N(CH3)2)2* → Mo((CH3)3CN)2(CH3NCH2)(N(CH3)2)* + H*", "values": "as above"}, {"step": "Mo((CH3)3CN)2(N(CH3)2)2* → Mo((CH3)3CN)2(N(CH3)2)* + N(CH3)2*", "note": "Its top isn't a converged saddle, but is held where a learned potential's was.", "rev-vdW-DF2": [-1.04, 8.3, 9.3, 10.0], "r²SCAN+rVV10": [-1.06, 0.51, 8.5, 9.4, 10.1], "optB88-vdW": [-0.99, 0.56, 7.9, 9.0, 9.7], "RPBE": [-1.5, 0.29, 10.8, 11.3, 11.8], "log10_prefactor": 13.9}, {"step": "Mo((CH3)3CN)2(N(CH3)2)2* → Mo((CH3)3CN)(N(CH3)2)2* + (CH3)3CN*", "rev-vdW-DF2": [-1.88, 0.5, 7.3, 8.2, 8.8], "r²SCAN+rVV10": [-2.14, 0.45, 7.7, 8.5, 9.1], "optB88-vdW": [-1.78, 0.55, 6.7, 7.7, 8.4], "RPBE": [-2.04, 0.56, 6.6, 7.6, 8.3], "bonds_at_the_saddle": "Mo–N 2.98 Å", "log10_prefactor": 12.5}, {"step": "Mo((CH3)3CN)2(N(CH3)2)2* → Mo((CH3)3CN)2(N(CH3)2)2(g)", "rev-vdW-DF2": [3.18, 3.18, -9.4, -3.6, 0.5], "r²SCAN+rVV10": [3.31, 3.31, -10.8, -4.7, -0.4], "optB88-vdW": [3.28, 3.28, -10.4, -4.4, -0.1], "RPBE": [-0.59, 0.0, 13.0, 13.1, 13.1], "log10_prefactor": 24.4}], "SiH3N(CH3)2*": [{"step": "SiH3N(CH3)2* → SiH2N(CH3)2* + H*", "values": "as above"}, {"step": "SiH3N(CH3)2* → N(CH3)2* + SiH3*", "rev-vdW-DF2": [0.22, 0.74, 4.9, 6.2, 7.2], "r²SCAN+rVV10": [0.37, 0.91, 3.0, 4.7, 5.9], "optB88-vdW": [0.2, 0.73, 5.0, 6.3, 7.2], "RPBE": [0.09, 0.78, 4.4, 5.8, 6.8], "bonds_at_the_saddle": "N–Si 2.58 Å", "log10_prefactor": 12.7}, {"step": "SiH3N(CH3)2* → SiH3N(CH3)2(g)", "rev-vdW-DF2": [1.8, 1.8, -0.5, 2.7, 5.0], "r²SCAN+rVV10": [1.9, 1.9, -1.6, 1.8, 4.2], "optB88-vdW": [1.71, 1.71, 0.4, 3.5, 5.6], "RPBE": [0.54, 0.54, 12.8, 13.1, 13.1], "log10_prefactor": 18.5}], "(CH3)3CN*": [{"step": "(CH3)3CN* → CH3C(CH2)(CH3)N* + H*", "values": "as above"}], "N(CH3)2*": [{"step": "N(CH3)2* → CH3NCH2* + H*", "values": "as above"}]}, "the_precursor_alone": {"about": "One dose and purge of the precursor on the clean face at 400 °C, in rev-vdW-DF2's simulation.", "gases_given_off_less_taken_up_per_nm2": {"H2(g)": 6.5, "CH3C(CH2)CH3(g)": 2.5, "HCN(g)": 2.0, "Mo((CH3)3CN)2(N(CH3)2)2(g)": -1.2, "CH3NCH2(g)": 0.49, "N2(g)": 0.044}, "left_on_each_nm2": {"N*": 2.4, "C*": 0.98, "Si*": 0.9, "C2*": 0.5}, "one_of_its_routes": "3/7 MoSi2(s) + Mo((CH3)3CN)2(N(CH3)2)2(g) → 2/7 Mo5Si3(s) + 2 CH3C(CH2)CH3(g) + 2 CH3NCH2(g) + 2 H2(g) + 2 N*", "steps": [{"step": "Mo((CH3)3CN)2(N(CH3)2)2(g) → Mo((CH3)3CN)2(N(CH3)2)2*", "values": "as above"}, {"step": "Mo((CH3)3CN)2(N(CH3)2)2* → Mo((CH3)3CN)2(CH3NCH2)(N(CH3)2)* + H*", "values": "as above"}, {"step": "Mo((CH3)3CN)2(CH3NCH2)(N(CH3)2)* → Mo((CH3)3CN)2(N(CH3)2)* + CH3NCH2*", "values": "as above"}, {"step": "Mo((CH3)3CN)2(N(CH3)2)* → Mo((CH3)3CN)2* + N(CH3)2*", "values": "as above"}, {"step": "Mo((CH3)3CN)2* → Mo((CH3)3CN)* + (CH3)3CN*", "values": "as above"}, {"step": "Mo((CH3)3CN)* → Mo* + (CH3)3CN*", "values": "as above"}, {"step": "(CH3)3CN* → CH3C(CH2)(CH3)N* + H*", "times": "2", "values": "as above"}, {"step": "CH3C(CH2)(CH3)N* → CH3C(CH2)CH3* + N*", "times": "2", "values": "as above"}, {"step": "CH3C(CH2)CH3* → CH3C(CH2)CH3(g)", "times": "2", "values": "as above"}, {"step": "N(CH3)2* → CH3NCH2* + H*", "values": "as above"}, {"step": "CH3NCH2* → CH3NCH2(g)", "times": "2", "values": "as above"}, {"step": "2 H* → H2*", "times": "2", "values": "as above"}, {"step": "H2* → H2(g)", "times": "2", "values": "as above"}, {"step": "Mo* → Mo(s)", "values": "as above"}, {"step": "5/7 MoSi2(s) → 1/7 Mo5Si3(s) + Si*", "times": "3/5", "reaction_energy_eV": {"rev-vdW-DF2": 0.23, "r²SCAN+rVV10": 0.28, "optB88-vdW": 0.11, "RPBE": 0.3}}, {"step": "5/3 Mo(s) + Si* → 1/3 Mo5Si3(s)", "times": "3/5", "values": "as above"}]}, "by_thermodynamics": {"about": "Each reactant's most favourable overall reaction by itself or with the film, whatever its rate, among the calculated solids and this network's gases, by rev-vdW-DF2's free energy at 300 °C.", "Mo((CH3)3CN)2(N(CH3)2)2": {"reaction": "13/6 MoSi2(s) + Mo((CH3)3CN)2(N(CH3)2)2(g) → Si3N4(s) + 19/6 MoC(s) + 4/3 SiC(s) + 15/2 CH4(g)", "electronic energy, and free energy at 200, 300 and 400 °C with each gas at 1 bar, in eV": {"rev-vdW-DF2": [-10.04, -14.23, -14.95, -15.66], "r²SCAN+rVV10": [-10.97, -15.16, -15.88, -16.59], "optB88-vdW": [-10.77, -14.96, -15.68, -16.39], "RPBE": [-8.23, -12.43, -13.14, -13.85]}, "agreement": "The functionals agree on the sign at 300 °C, where they differ by up to 2.74 eV, or 18% of its mean size."}, "SiH3N(CH3)2": {"reaction": "SiH3N(CH3)2(g) → 1/4 Si3N4(s) + 1/4 SiC(s) + H2(g) + 7/4 CH4(g)", "electronic energy, and free energy at 200, 300 and 400 °C with each gas at 1 bar, in eV": {"rev-vdW-DF2": [-2.97, -3.84, -4.0, -4.16], "r²SCAN+rVV10": [-3.24, -4.11, -4.27, -4.43], "optB88-vdW": [-3.0, -3.87, -4.04, -4.19], "RPBE": [-2.63, -3.5, -3.66, -3.82]}, "agreement": "The functionals agree on the sign at 300 °C, where they differ by up to 0.61 eV, or 15% of its mean size."}}, "decomposition_in_the_gas": {"method": "Single points in Gaussian bases in our DFT code, on PBE0-D3(BJ) structures, for the single steps that a search with the learned potential OrbMol-v2 found likeliest. Saddles have transition-state theory's rates, and bonds that break without one a ceiling, from rejoining at every collision. The rates are for 10 Pa of the vapour in 100 Pa of N2, and are forward ones alone, so less is lost where the products rejoin. Surfaces, chains and routes of several steps aren't counted, and can be far faster. Against 5 measured rates of silanes' and aluminium alkyls' eliminations at high pressure, the rates were off by a mean factor of 18.1 in ωB97M-V, 19.8 in PBE0-D3(BJ) and 86.0 in r²SCAN-D4. As free-energy barriers, in ωB97M-V, 8 differences between them of over 0.2 eV (0.68 on average) were 29% off, and 100% had the right sign. So ωB97M-V missed our pass mark (tenfold, with differences under 50% off and 85% right in sign). No transition metal's rate was checked, nor the slowing at low pressure. These rates aren't in the simulation.", "Mo((CH3)3CN)2(N(CH3)2)2": {"fastest_at_400_°C": "Mo((CH3)3CN)2(N(CH3)2)2 → Mo(CH3C(CH3)N)((CH3)3CN)(N(CH3)2)2 + CH3", "log10 of a ceiling on the calculated channels' forward rate per second at 200, 300 and 400 °C": {"ωB97M-V": [-6.4, -2.9, 0.1], "PBE0-D3(BJ)": [-5.2, -2.0, 0.5], "r²SCAN-D4": [-5.2, -1.6, 1.5], "ωB97M(2)": [-6.3, -3.0, -0.6]}}, "SiH3N(CH3)2": {"fastest_at_400_°C": "SiH3N(CH3)2 → SiHN(CH3)2 + H2", "log10 of the calculated channels' forward rate per second at 200, 300 and 400 °C": {"ωB97M-V": [-14.8, -9.8, -6.3], "PBE0-D3(BJ)": [-13.4, -8.7, -5.3], "r²SCAN-D4": [-12.9, -8.3, -4.9], "ωB97M(2)": [-15.8, -10.6, -7.0], "CCSD(T)": [-15.0, -10.0, -6.5]}}}}, "simulated_growth": {"about": "Simulated every 25 °C. Growth is the metal's atoms a nm² in the last cycle, and counts from 0.15. It's unlimited, as in chemical vapour deposition, if it's over 30 or if a dose of the precursor by itself still deposits over a quarter as much after 200 to 1,900 s of it, on the shared steps, which lack any traps or routes that this cycle's add. That deposit may then still be changing, by tenfold or more. What one reactant deposits otherwise is named at about that share, and etching is a net loss of the metal. Such rates assume an endless supply of gas. Self-limited growth needn't be saturated, since the cycle may clear the residues that stop a reactant by itself. A window is where growth is self-limited, the metal's share of the deposit is within 9 at.% of the film's, the precursor doesn't go on depositing with its residues, and no foreign solid is named. One is named only if it's favoured at the end of every dose (in unlimited growth, of the precursor's), among the elements and the incomplete set of compounds, nearly all binary, that were calculated. The face also has to hold over one atom a nm² of each of its foreign elements, even if only in whole ligands, so a solid may be favoured within a window too. Of several, the one that gains most for each of its atoms is named, though another may be more stable. All four functionals put every checked deposition from a halide, a carbonyl or RuO4 too far uphill, by about half of its enthalpy's mean size, so a lack of growth, or etching, may be false even where they agree.", "doubt": "Any metal from the precursor by itself grows at this compound face's rates, though it would soon cover the face, so such growth may be false. The precursor's carbon has no sink in the model's main runs, so any that stays shuts the face, and limits the growth by assumption. A lack of deposition by the precursor alone, or a window's upper end, is therefore no sign that it's stable. In the other limit, if its carbon can also become graphite with no barrier, which may be too easy, the precursor alone first goes on depositing at 400 °C in rev-vdW-DF2. Only bare C atoms and chains become graphite, so any other fragments can jam the face, and delay that by over 100 K. Near or below the simulated amounts of N*, DFT's layers rebuild the face or react, so their saturation is unsure, and a real face may go on reacting.", "rev-vdW-DF2": {"outcomes": {"50 to 200 °C": "no growth of MoSi2, with solid Si3N4 favoured", "225 to 650 °C": "no growth of MoSi2, with solid C favoured"}, "°C": [100, 150, 200, 250, 300, 350, 400], "Mo in a cycle": [0, 0, 0.022, 0.032, 0, 0, 0], "Si in a cycle": [0, 0, 0.043, 0.063, 0, 0, 0], "Mo from the precursor alone, with no sink for its carbon": [0, 0.022, 0, 0.005, 0, 0.01, 0.025], "Mo from the precursor alone, if its residues can form solids, and its carbon graphite, with no barrier": [0, 0.018, 0.015, 0.027, 0.0063, 0.028, 0.25], "still_changing_in_the_last_cycle": "175 and 225 to 275 °C", "C left in broken ligands by its first dose": [5.0, 4.9, 5.1, 4.6, 2.4, 1.8, 2.0], "at_400_°C_where_the_cycles_give_no_growth": {"left_on_each_nm2": {"Si*": 14, "C2*": 5.0}, "most_limiting_step": "None was found within a few cycles, but making CH3NCH2* → CH3NCH2(g) ten times faster both ways helps later. Over the last 20 of 200 more cycles the mean growth is 0.00073 with that haste, and 0.00036 without. No other step was followed so long."}}, "r²SCAN+rVV10": {"outcomes": {"50 to 400 °C": "no growth of MoSi2, with solid Si3N4 favoured", "425 to 475 °C": "no growth of MoSi2, with solid C favoured", "500 to 650 °C": "no growth of MoSi2, with solid SiC favoured"}, "°C": [100, 150, 200, 250, 300, 350, 400], "Mo in a cycle": [0, 0, 0, 0.0092, 0.013, 0, 0], "Si in a cycle": [0, 0, 0, 0.018, 0.026, 0, 0], "Mo from the precursor alone, with no sink for its carbon": [0, 0.0087, 0, 0, 0, 0, 0], "Mo from the precursor alone, if its residues can form solids, and its carbon graphite, with no barrier": [0, 0.0098, 0, 0, 0.0085, 0.005, 0.0052], "still_changing_in_the_last_cycle": "225 to 250 and 300 to 325 °C", "C left in broken ligands by its first dose": [4.7, 4.5, 4.3, 5.1, 4.3, 2.1, 1.7], "at_400_°C_where_the_cycles_give_no_growth": {"left_on_each_nm2": {"Si*": 12, "C2*": 4.7, "N*": 1.8, "C*": 0.062}, "most_limiting_step": "The face is still slowly filling with C, of which the doses remove less than they bring."}}, "optB88-vdW": {"outcomes": {"50 to 200 °C": "no growth of MoSi2, with solid Si3N4 favoured", "225 °C": "self-limited growth, off the film's composition, with solid C favoured", "250 to 600 °C": "no growth of MoSi2, with solid C favoured", "625 to 650 °C": "no growth of MoSi2, with solid C favoured; the precursor by itself deposits more if its residues can form MoC"}, "°C": [100, 150, 200, 250, 300, 350, 400], "Mo in a cycle": [0, 0.0088, 0.08, 0.1, 0, 0, 0], "Si in a cycle": [0, 0.018, 0, 0, 0, 0, 0], "Mo from the precursor alone, with no sink for its carbon": [0, 0.0086, 0.023, 0, 0.0084, 0.0091, 0.027], "Mo from the precursor alone, if its residues can form solids, and its carbon graphite, with no barrier": [0, 0.0093, 0.026, 0.013, 0.013, 0.017, 0.17], "still_changing_in_the_last_cycle": "200 to 275 °C", "earlier_cycles_that_did_grow_where_the_last_doesn't,_if_ten_or_more": {"300 °C": 12}, "C left in broken ligands by its first dose": [5.0, 5.0, 5.1, 4.3, 1.6, 2.1, 2.4], "at_200_°C_where_the_cycles_give_no_growth": {"left_on_each_nm2": {"N*": 14, "CH3NCH*": 3.0, "CH*": 1.2, "C*": 0.052}, "most_limiting_step": "CH3NCH2* → CH3NCH2(g), in the dose and purge of Mo((CH3)3CN)2(N(CH3)2)2. Its barrier on the bare face is 2.09 eV. Made ten times faster both ways, it raises the growth a few cycles later from 0.081 to 0.36, the most of 23 tried that pile up no residue. Over the last 20 of 200 more cycles the mean growth is 0.32 with that haste, and 0.082 without."}}, "RPBE": {"outcomes": {"50 to 75 °C": "no growth of MoSi2, with solid SiC favoured", "100 to 125 °C": "no growth of MoSi2", "150 to 175 °C": "no growth of MoSi2, with solid SiC favoured", "200 to 225 °C": "no growth of MoSi2, with solid C favoured", "250 to 275 °C": "no growth of MoSi2, with solid SiC favoured", "300 to 650 °C": "no growth of MoSi2"}, "°C": [100, 150, 200, 250, 300, 350, 400], "Mo in a cycle": [0, 0, 0, 0, 0, 0, 0], "Si in a cycle": [0, 0, 0, 0, 0, 0, 0], "Mo from the precursor alone, with no sink for its carbon": [0, 0, 0, 0, 0, 0, 0], "Mo from the precursor alone, if its residues can form solids, and its carbon graphite, with no barrier": [0, 0, 0, 0, 0, 0, 0], "C left in broken ligands by its first dose": [0, 0, 0, 0, 0, 0, 0], "at_400_°C_where_the_cycles_give_no_growth": {"left_on_each_nm2": {"Si*": 14, "C*": 0.43}}}, "rev-vdW-DF2, if every adsorbate crowds every other": {"50 to 75 °C": "no growth of MoSi2, with solid Si3N4 favoured", "100 to 125 °C": "no growth of MoSi2", "150 to 275 °C": "no growth of MoSi2, with solid Si3N4 favoured", "300 to 350 °C": "no growth of MoSi2", "375 to 625 °C": "no growth of MoSi2, with solid C favoured", "650 °C": "no growth of MoSi2, with solid C favoured; the precursor by itself deposits more if its residues can form MoC"}}, "one_simulated_cycle": {"about": "Cycle 100 of rev-vdW-DF2's simulation at 400 °C, on each nm². Only the largest amounts are given.", "doses": [{"dose": "Mo((CH3)3CN)2(N(CH3)2)2", "gases_given_off_less_taken_up": {}, "left_after_its_purge": {"Si*": 14, "C2*": 5.0}, "change_in_solids": {}}, {"dose": "SiH3N(CH3)2", "gases_given_off_less_taken_up": {"H2(g)": 0.0068}, "left_after_its_purge": {"Si*": 14, "C2*": 5.0}, "change_in_solids": {}}]}, "simulated_window_up_to_400_°C": {"rev-vdW-DF2": "none", "r²SCAN+rVV10": "none", "optB88-vdW": "none", "RPBE": "none", "agreement": "No functional has one.", "rev-vdW-DF2, if every adsorbate crowds every other": "none", "self-limited growth, without the window's other conditions": {"rev-vdW-DF2": "none", "r²SCAN+rVV10": "none", "optB88-vdW": "225 °C", "RPBE": "none"}}}